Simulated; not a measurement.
{"formula": "In2S3", "space_group": "I4_1md", "property": "electronic permittivity and Born charges", "method": {"name": "HSE06 perturbation theory, with the ions held, on the structure from r²SCAN+rVV10", "program": "dft", "known_error": "In our tests of HSE06 on 19 crystals without moments, the electronic permittivity was typically 2% from the measured one, and at worst 35% too low."}, "notes": ["The indices and the reflectance, at normal incidence, hold well below the gap and above the vibrations, and the polarisability is by Clausius and Mossotti's relation. A single permittivity is a mean over directions, and the single index and the reflectance follow from the mean electronic permittivity. The principal indices are listed lowest first, and the birefringence is their spread.", "Tensors have x along a and y in the plane of a and b, and a Born tensor is that of the atom at its site's listed position, with a row for each direction of the field. An element's sites are numbered in the structure's order.", "The structure's stability wasn't tested in HSE06.", "The remaining notes are on the crystal's structure and ground state.", "The gap in r²SCAN+rVV10 is typically 20 to 30% too narrow, by our tests."], "caution": "Some of these results are doubtful; see the notes after them.", "values": {"electronic_permittivity": 4.3, "refractive_index": 2.07, "principal_refractive_indices": [2.057, 2.084, 2.084], "birefringence": 0.026, "reflectance_below_the_gap": 0.122, "electronic_polarisability_Å3_per_formula_unit": 18.7, "electronic_permittivity_tensor": [[4.34, 0, 0], [0, 4.34, 0], [0, 0, 4.23]], "born_charges_e": [{"site": "In", "mean": 2.56, "tensor": [[1.79, 0, 0], [0, 3.43, 0.33], [0, 0.82, 2.46]]}, {"site": "S1", "mean": -1.56, "tensor": [[-2.75, 0, 0], [0, -0.73, 0], [0, 0, -1.2]]}, {"site": "S2", "mean": -1.78, "tensor": [[-1.92, 0, 0], [0, -1.56, -0.67], [0, -0.61, -1.86]]}]}, "measured": ["Measured on In2S3 (I41/amd): electronic permittivity 6.5.", "Measured on In2S3 (β, I41/amd): electronic permittivity 6.5 (300 K, n-type).", "Measured on In2S3 (γ, P-3m1): refractive index 2.84 (300 K, Sb-doped).", "Measured on In2S3 (γ, P-3m1): refractive index 3.06 (300 K, As-doped)."], "structure": {"cell": {"a": 7.224, "c": 11.431}, "sites": [["In", "8b", 0, 0.2365, 0], ["S", "4a", 0, 0, 0.621], ["S", "8b", 0, 0.2473, 0.216]], "relaxed_in": "r²SCAN+rVV10", "starting_structure": "a calculated one from the Alexandria database"}, "ground_state": {"method": "r²SCAN+rVV10", "program": "dft", "energy_above_hull_meV_per_atom": 108, "magnetic_order": "none"}, "notes_on_the_results": {"notes": ["Those differ slightly, which adds to the error of any difference between the runs, and can by itself fail a check.", "The field's k-mesh was a little too coarse. So HSE06's response is corrected by two thirds of the change that r²SCAN shows from that mesh to a converged one, since HSE06's electronic permittivity changed by about that share in our tests. Uncorrected, the mean electronic permittivity is 4.23.", "The remaining notes are on the crystal's structure and ground state.", "The crystal lies 108 meV per atom above another structure of this formula, a measured one (COD 4000813) in space group I4_1/amd."]}, "run_times": {"this_property": ["HSE06 single point (10 atoms, 16 k-points): 13 s on 16 vCPUs (Intel Xeon).", "HSE06 DFPT permittivity and Born charges with their ground state (10 atoms, 16 k-points): 3.3 min on 16 vCPUs (Intel Xeon).", "r²SCAN DFPT permittivity and Born charges with their ground state (10 atoms, 16 k-points): 81 s on 4 vCPUs (Intel Xeon).", "r²SCAN DFPT permittivity and Born charges with their ground state (10 atoms, 75 k-points, further k-points of its own for the field's response): 14 s on 16 vCPUs (Intel Xeon).", "Together these used 65 vCPU-minutes."]}}